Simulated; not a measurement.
{"formula": "FrEuMo2O8", "space_group": "P-3m1", "property": "electric field gradients and quadrupole couplings", "method": {"name": "r²SCAN+U (U = 2.7 eV on Mo)", "program": "dft", "known_error": "In our tests on 74 crystals, none a known magnet or with a U, 83 quadrupole couplings lay typically 10% from the measured ones, but small ones can be far off, and in four salts with nearly degenerate d orbitals Fe's Mössbauer splittings were mostly 1.6 to 3 times too large."}, "notes": ["The gradients are for atoms at rest. Vzz is the tensor's principal value of largest size. A coupling is the size of eQVzz/h, for the isotope's tabulated quadrupole moment Q (Stone, IAEA, INDC(NDS)-0833, 2021). A site's number counts its element's sites in the structure's order.", "Spin–orbit coupling is left out, which can move the gradients at and beside Eu. In our tests it moved some heavy elements' by next to nothing, and Bi's in Bi₂Se₃ by over half.", "We haven't compared a gradient at Fr with measurement, so the known error doesn't cover it.", "The remaining notes are on the crystal's structure and ground state.", "Nearly all the compounds of Fr from which the hull is built are copies of like elements' compounds, so a missing competing phase is likelier than usual.", "r²SCAN puts Eu's filled 4f levels too high, which narrows the gap of a compound of divalent Eu or closes it, and its volume can be 5% too small. It also binds trivalent Eu too weakly, by about 0.6 eV for each Eu atom beyond its usual error, in our test against measurement.", "Beside the open 4f shell of trivalent Ce, Eu or Yb, the gap in r²SCAN+U usually opens at the 4f levels, and was 4 to 8 times too narrow in our tests on five oxides.", "r²SCAN+U can choose the wrong magnetic order, or give one to a crystal that really has none."], "caution": "The crystal's structure or ground state is in some doubt; see the notes after the results.", "structure": {"cell": {"a": 6.07, "c": 8.462}, "sites": [["Fr", "1a", 0, 0, 0], ["Eu", "1b", 0, 0, 0.5], ["Mo", "2d", "1/3", "2/3", 0.2667], ["O", "2d", "1/3", "2/3", 0.0632], ["O", "6i", 0.1728, 0.8272, 0.3341]], "relaxed_in": "r²SCAN+U (U = 2.7 eV on Mo)", "starting_structure": "a guess, made by putting other elements into another crystal's structure, with its cell estimated from like compounds, by learned potentials and a fit to DFT's volumes"}, "values": {"sites": {"Fr": {"Vzz_1e21_V_per_m2": -8.49, "asymmetry": 0.15}, "Eu": {"Vzz_1e21_V_per_m2": null}, "Mo": {"Vzz_1e21_V_per_m2": 1.08, "asymmetry": 0.15, "isotope": "95Mo", "quadrupole_coupling_size_MHz": 0.576, "highest_NQR_line_MHz": 0.172}, "O1": {"Vzz_1e21_V_per_m2": 0.56, "asymmetry": 0.18, "Vzz_axis": "along c (towards a neighbouring Mo)", "isotope": "17O", "quadrupole_coupling_size_MHz": 0.347, "highest_NQR_line_MHz": 0.103}, "O2": {"Vzz_1e21_V_per_m2": 2.6, "asymmetry": 0.33, "Vzz_axis": "towards a neighbouring Mo", "isotope": "17O", "quadrupole_coupling_size_MHz": 1.61, "highest_NQR_line_MHz": 0.472}}}, "ground_state": {"method": "r²SCAN+U", "program": "dft", "energy_above_hull_meV_per_atom": 29, "magnetic_order": "ferromagnetic", "kind_of_order_is_decided_in_this_method": false}, "notes_on_the_results": {"notes": ["In 10²¹ V/m², Vzz comes out as −6.75 (asymmetry 0.29) at Eu. That isn't given as a value, since the f shell isn't half full, and this calculation can't be relied on for which of its orbitals are filled.", "By Löwdin's projections, O1's p orbital along the axis of Vzz holds 1.54 electrons, and the two across it 1.61 each on average; O2's p orbital along the axis of Vzz holds 1.55 electrons, and the two across it 1.67 each on average. These counts move charge from anions to cations, so they compare only between sites with like neighbours, and to about 0.03 electron. In our tests an imbalance of under 0.2 electron followed the gradient poorly.", "The gradients are those of the magnetic state, whose order, uneven filling of the orbitals or slight distortion can give a site a gradient or an asymmetry that the structure's symmetry forbids. Where it makes a site's atoms differ, the largest is given. Vzz runs from +2.50 to +2.60 at O2. An NQR line leaves out the hyperfine field of that order, which would split it.", "The remaining notes are on the crystal's structure and ground state.", "The crystal lies 29 meV per atom above another structure of this formula, one built by analogy with a form of CsEuMo₂O₈, in space group Pccm.", "Its Eu has a moment of about 6 μB, which marks it as trivalent, or nearly so. The real trivalent ion has no moment in its ground state, since its orbital moment, which is left out here, cancels its spin. r²SCAN+U also puts its one empty majority-spin 4f level at or just above the Fermi level, which closes any real gap or makes it far too narrow.", "The magnetic order is undecided, since the lowest states are too close to rank with confidence.", "The gap depends on the order: in r²SCAN+U and on the same k-points, another state, with opposed spins and no net moment, has a gap that is 0.07 eV wider.", "A distortion to a lower symmetry strains the crystal by up to 1.1% and shifts atoms by up to 0.06 Å, which is averaged out in the structure that is given."]}, "run_times": {"this_property": ["r²SCAN+U single point with electric field gradients (24 atoms, 72 k-points, spin-polarised): 98 s on 16 vCPUs (Intel Xeon).", "r²SCAN+U single point (24 atoms, 72 k-points, spin-polarised): 1.9 min on 16 vCPUs (Intel Xeon).", "Together these used 57 vCPU-minutes."]}}